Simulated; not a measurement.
{"formula": "C5H11N3S", "space_group": "P2_1/c", "property": "electric field gradients and quadrupole couplings", "method": {"name": "r²SCAN+rVV10", "program": "dft", "known_error": "In our tests on 74 crystals, 83 quadrupole couplings of various elements lay typically 10% from the measured ones, and within 25% four times in five, though small ones can be far off."}, "notes": ["The gradients are for atoms at rest. Vzz is the tensor's principal value of largest size. A coupling is the size of eQVzz/h, for the isotope's tabulated quadrupole moment Q (Stone, IAEA, INDC(NDS)-0833, 2021). A site's number counts its element's sites in the structure's order.", "Our tests had no ²H, and no ¹⁴N in a molecule. Where water or a CH₃, NH₃ or NH₄ group turns, a measured coupling is an average, and can be far smaller.", "The remaining notes are on the crystal's structure and ground state.", "In a crystal of molecules, the gap in r²SCAN+rVV10 was typically 35 to 45% narrower than by G₀W₀ in our tests."], "caution": "The crystal's structure or ground state is in some doubt; see the notes after the results.", "structure": {"cell": {"a": 6.9, "b": 9.598, "c": 11.274, "beta": 106.03}, "sites": [["C", "4e", 0.2276, 0.1852, 0.3341], ["C", "4e", 0.2249, 0.547, 0.3686], ["C", "4e", 0.2469, 0.0968, 0.4452], ["C", "4e", 0.2495, 0.7395, 0.5152], ["C", "4e", 0.27, 0.1655, 0.5674], ["H", "4e", 0.0965, 0.2539, 0.321], ["H", "4e", 0.1449, 0.4884, 0.4231], ["H", "4e", 0.1459, 0.1368, 0.6058], ["H", "4e", 0.1406, 0.537, 0.2716], ["H", "4e", 0.2115, 0.1212, 0.2522], ["H", "4e", 0.2349, 0.7359, 0.8353], ["H", "4e", 0.2701, 0.2214, 0.0587], ["H", "4e", 0.2799, 0.5814, 0.1157], ["H", "4e", 0.3598, 0.2525, 0.3465], ["H", "4e", 0.3763, 0.5036, 0.3824], ["H", "4e", 0.4111, 0.1348, 0.6347], ["N", "4e", 0.2318, 0.6926, 0.4017], ["N", "4e", 0.2406, 0.5359, 0.9286], ["N", "4e", 0.2564, 0.6194, 0.0291], ["S", "4e", 0.2623, 0.6371, 0.6393]], "relaxed_in": "r²SCAN+rVV10", "starting_structure": "a measured one from the Crystallography Open Database"}, "values": {"sites": {"C1": {"Vzz_1e21_V_per_m2": 0.87, "asymmetry": 0.56}, "C2": {"Vzz_1e21_V_per_m2": 3.31, "asymmetry": 0.18}, "C3": {"Vzz_1e21_V_per_m2": 2.94, "asymmetry": 0.39}, "C4": {"Vzz_1e21_V_per_m2": 2.31, "asymmetry": 0.76}, "C5": {"Vzz_1e21_V_per_m2": 0.65, "asymmetry": 0.62}, "H1": {"Vzz_1e21_V_per_m2": 2.67, "asymmetry": 0.03, "isotope": "2H", "quadrupole_coupling_size_MHz": 0.184, "highest_NQR_line_MHz": 0.139}, "H2": {"Vzz_1e21_V_per_m2": 2.72, "asymmetry": 0.08, "isotope": "2H", "quadrupole_coupling_size_MHz": 0.188, "highest_NQR_line_MHz": 0.145}, "H3": {"Vzz_1e21_V_per_m2": 2.73, "asymmetry": 0.02, "isotope": "2H", "quadrupole_coupling_size_MHz": 0.189, "highest_NQR_line_MHz": 0.143}, "H4": {"Vzz_1e21_V_per_m2": 2.77, "asymmetry": 0.07, "isotope": "2H", "quadrupole_coupling_size_MHz": 0.192, "highest_NQR_line_MHz": 0.147}, "H5": {"Vzz_1e21_V_per_m2": 2.78, "asymmetry": 0.03, "isotope": "2H", "quadrupole_coupling_size_MHz": 0.192, "highest_NQR_line_MHz": 0.145}, "H6": {"Vzz_1e21_V_per_m2": 3.16, "asymmetry": 0.17, "isotope": "2H", "quadrupole_coupling_size_MHz": 0.219, "highest_NQR_line_MHz": 0.173}, "H7": {"Vzz_1e21_V_per_m2": 2.79, "asymmetry": 0.04, "isotope": "2H", "quadrupole_coupling_size_MHz": 0.193, "highest_NQR_line_MHz": 0.146}, "H8": {"Vzz_1e21_V_per_m2": 3.58, "asymmetry": 0.2, "isotope": "2H", "quadrupole_coupling_size_MHz": 0.247, "highest_NQR_line_MHz": 0.197}, "H9": {"Vzz_1e21_V_per_m2": 2.68, "asymmetry": 0.04, "isotope": "2H", "quadrupole_coupling_size_MHz": 0.185, "highest_NQR_line_MHz": 0.141}, "H10": {"Vzz_1e21_V_per_m2": 2.62, "asymmetry": 0.07, "isotope": "2H", "quadrupole_coupling_size_MHz": 0.181, "highest_NQR_line_MHz": 0.139}, "H11": {"Vzz_1e21_V_per_m2": 2.66, "asymmetry": 0.02, "isotope": "2H", "quadrupole_coupling_size_MHz": 0.184, "highest_NQR_line_MHz": 0.139}, "N1": {"Vzz_1e21_V_per_m2": -7.5, "asymmetry": 0.38, "Vzz_axis": "at 89° to the line to its nearest atom, an H", "isotope": "14N", "quadrupole_coupling_size_MHz": 3.71, "highest_NQR_line_MHz": 3.13}, "N2": {"Vzz_1e21_V_per_m2": -9.8, "asymmetry": 0.65, "Vzz_axis": "at 42° to its shortest bond (to C)", "isotope": "14N", "quadrupole_coupling_size_MHz": 4.84, "highest_NQR_line_MHz": 4.41}, "N3": {"Vzz_1e21_V_per_m2": -10.2, "asymmetry": 0.38, "Vzz_axis": "at 89° to the line to its nearest atom, an H", "isotope": "14N", "quadrupole_coupling_size_MHz": 5.03, "highest_NQR_line_MHz": 4.25}, "S": {"Vzz_1e21_V_per_m2": 21.4, "asymmetry": 0.53, "isotope": "33S", "quadrupole_coupling_size_MHz": 35.9, "highest_NQR_line_MHz": 18.8}}}, "ground_state": {"method": "r²SCAN+rVV10", "program": "dft", "energy_above_hull_meV_per_atom": 174, "magnetic_order": "none"}, "notes_on_the_results": {"notes": ["By Löwdin's projections, N1's p orbital along the axis of Vzz holds 1.59 electrons, and the two across it 1.23 each on average; N2's p orbital along the axis of Vzz holds 1.56 electrons, and the two across it 1.12 each on average; N3's p orbital along the axis of Vzz holds 1.63 electrons, and the two across it 1.17 each on average. These counts move charge from anions to cations, so they compare only between sites with like neighbours, and to about 0.03 electron. In our tests such counts followed large changes of a gradient, but not always those of about 10%.", "The remaining notes are on the crystal's structure and ground state.", "Its volume ends 7% smaller than in the measured structure from which it began. The calculation leaves out thermal and zero-point expansion.", "Another structure of this formula, a measured one (COD 4332493) in space group P2_1/c too, made of separate C₅H₁₁N₃S molecules whose atoms are bonded differently, lies 40 meV per atom below the crystal."]}, "run_times": {"this_property": ["r²SCAN+rVV10 single point with electric field gradients (80 atoms, 60 k-points): 21 s on 16 vCPUs (AMD EPYC).", "r²SCAN+rVV10 single point (80 atoms, 60 k-points): 35 s on 16 vCPUs (AMD EPYC).", "Together these used 15 vCPU-minutes."]}}